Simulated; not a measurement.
{"film": "amorphous In–Ga oxide (In:Ga = 1:2)", "defect": "an oxygen vacancy", "method": "Plane-wave PAW DFT in VASP 6.6.1, with the potentials In_d, Ga_d_GW, Zn, O and H, at 450 eV, in a periodic amorphous cell of about 72 metal atoms, made self-consistent at the one k-point (¼, ¼, ¼). Each run begins with a rough one in PBEsol, which in a charged cell gives a BRMIX warning, as it starts from neutral atoms. Every run is a single point at a structure that r²SCAN relaxed in our DFT code, in a cell that a learned potential had quenched. A defect's structure is a minimum from a search about one site. It needn't be the lowest there, nor its charge the stable one. The cell has one defect for about 100 O, and a uniform background cancels any charge. Its O are matched to the perfect film's by the least movement, which also names any vacant site, and a distance from the defect is from the nearest of that site and its H. r²SCAN and LAK are meta-GGAs, and HSE06 is a screened hybrid. A shift is a core electron's binding energy, as XPS sees it, less its element's mean in the perfect cell. An initial-state shift has no hole, and is that of the depth of r²SCAN's 1s level, for the metals too. A shift with the hole comes from the cost in total energy of taking an electron from one atom's O 1s, In 3d, Ga 2p or Zn 2p shell and out of the cell, while the valence electrons relax, without spin, and the atoms and the other core electrons are held. That cost less the 1s level's depth is set against its mean over eight O, or two atoms of that metal, drawn at random from the perfect cell, and the difference is added to the initial-state shift. A defect's cell is aligned with the perfect one on the levels of the half of the atoms that lie furthest from the defect. The atoms described are any hydroxyl's O, the nearest metal to any H on metal and, where electrons are trapped, the nearby metal or pair of metals whose spheres gain most s electrons in r²SCAN. Beside an H, those must also match the metals that hold the electrons in our DFT code. If that leaves no O or no metal, the most changed one is added, which is that within 4 Å whose 1s level the defect moves most, up or down. In, Ga and Zn count as bonded to O within 2.65, 2.35 and 2.5 Å, and to H within 2.45, 2.2 and 2.25, and H to O within 1.3.", "film's_making": "The film is modelled by 8 cubic, periodic and stoichiometric cells of 180 atoms, with no surface and no hydrogen of their own. A learned potential cooled each from a melt, at 10 K/ps from 1,900 to 700 K, at no pressure. r²SCAN relaxed the cells to zero pressure, though a cube keeps a shear stress of about 1 GPa, and aged them: it put a vacancy (neutral, and +2) or a proton at each O, or a hydride beside each metal atom, relaxed, undid that and relaxed again, and kept any form that was over 0.04 eV lower with no O–O or metal–metal bond. A wider search can still find lower ones. A sputtered or ALD film isn't made so, and its structure may differ.", "known_errors": "An initial-state shift can have the wrong sign beside a defect: in our first 450 or so defects, r²SCAN's hole added 0.4 to 1.0 eV at a hydroxyl, and took 0.3 to 1.0 eV from a metal with trapped electrons, 0.2 ± 0.1 from a hydride's metal and 0.1 ± 0.2 from an O beside a vacancy. Beside a charged defect that was alone, with no free carriers, the shifts would be roughly 0.2 eV higher for each positive charge and lower for each negative one, which can be 100% of them, and that isn't added. The few drawn atoms leave the zero of the shifts with a hole unsure by about 0.04 eV, or 8% of a shift of 0.5 eV. In five defects' cells, a cutoff of 600 eV or four k-points moved r²SCAN's shifts by at most 0.01 eV, or 2% of their mean size. Between gases, such shifts were within about 5% of those of PySCF with all electrons, though each metal had only two or three gases. No larger cell was tried, and no second code has repeated a film.", "lab_check": "Against hydroxyls' measured O 1s shifts in eight crystalline hydroxides and oxyhydroxides, r²SCAN's were 14% (0.16 eV) off on average, mostly too small, which passes our bar of 25%. LAK's and HSE06's were 12% off. In amorphous InGaZnO₄, ZnGa₂O₄ and ZnAl₂O₄, seven separations of O 1s from a metal's line, less the same in that metal's own oxide, were 92% (0.23 eV) off in r²SCAN, which misses that bar, though the sources themselves scatter by 0.1 to 0.3 eV. The shifts of metal–metal bonds in GaSe and InSe had the right sign and were 33% too small, but are too few for a test. No shift at a vacancy or a hydride was checked.", "series": "XPS shifts: oxygen vacancies in amorphous In–Ga oxide (In:Ga = 1:2)", "cell": {"name": "cell 5, site 73", "atoms_with_no_defect": "In24 Ga48 O108", "side_Å": 13.04, "film's_density_g/cm³": 5.82}, "charge": "0", "metals_about_the_vacant_site_in_the_perfect_film": "In2Ga", "atoms_within_4_Å_of_the_defect_or_described_below,_by_their_numbers_in_this_cell,_xyz_in_Å": "the vacant site: 0.00 0.00 0.00; O 96: 1.12 0.04 1.07; Ga 40: -0.50 0.29 -1.53; In 1: -1.32 0.31 0.98; In 4: 1.58 -2.07 0.62; O 113: -1.90 -1.08 -1.68; O 98: 0.74 -0.45 -2.63; In 6: 2.19 1.85 0.37; O 95: -1.54 2.57 1.13; O 119: 0.62 -2.86 -1.39; O 137: -2.48 -1.66 1.31; O 155: 2.99 -1.21 -0.65; O 129: 1.89 2.06 -1.76; O 103: -1.84 1.50 -2.41; Ga 48: 1.75 0.14 2.91; O 157: 0.04 -3.08 1.59; O 116: -3.28 1.15 -0.38; Ga 42: -0.97 -2.47 -2.42; O 139: 0.04 -0.37 3.65; Ga 31: -2.34 2.78 -0.62; O 166: 1.91 2.02 2.53; O 109: -2.81 0.63 2.48; O 177: 2.08 -1.76 2.78; Ga 50: -3.30 0.15 -2.07; Ga 55: -0.24 -2.24 3.27", "atoms": [{"line": "O 1s of atom 96", "is": "the most changed O within 4 Å", "neighbours_(and_how_many_O_each_metal_has)": "Ga at 1.94 Å (5 O), In at 2.20 Å (6 O), In at 2.22 Å (5 O), In at 2.46 Å (5 O)", "from_the_defect_Å": 1.55, "in_the_perfect_film": "Ga at 1.82 Å (5 O), Ga at 1.97 Å (5 O), In at 2.09 Å (5 O)", "moved_from_there_Å": 1.32, "initial-state_shift_in_r²SCAN_eV": -0.05, "of_which_the_change_from_the_perfect_film_eV": 0.62, "shift_with_the_hole_eV": {"r²SCAN": -0.47, "LAK": -0.52, "HSE06": -0.49}}, {"line": "Ga 2p of atom 40", "is": "a metal with a share of the trapped electrons", "neighbours": "O at 1.82, 1.96 and 2.01 Å; nearest metal In at 2.64 Å", "from_the_defect_Å": 1.63, "in_the_perfect_film": "O at 1.79, 1.83, 1.90 and 1.92 Å; nearest metal Ga at 2.88 Å", "moved_from_there_Å": 0.27, "s_electrons_gained_in_r²SCAN": 0.12, "initial-state_shift_in_r²SCAN_eV": 0.22, "of_which_the_change_from_the_perfect_film_eV": 0.02, "shift_with_the_hole_eV": {"r²SCAN": -0.42, "LAK": -0.47, "HSE06": -0.45}}, {"line": "In 3d of atom 1", "is": "a metal with a share of the trapped electrons", "neighbours": "O at 2.13, 2.27, 2.31, 2.46 and 2.53 Å; nearest metal Ga at 2.64 Å", "from_the_defect_Å": 1.68, "in_the_perfect_film": "O at 2.06, 2.09, 2.13, 2.16 and 2.29 Å; nearest metal Ga at 3.04 Å", "moved_from_there_Å": 0.53, "s_electrons_gained_in_r²SCAN": 0.12, "initial-state_shift_in_r²SCAN_eV": 0.57, "of_which_the_change_from_the_perfect_film_eV": 0.56, "shift_with_the_hole_eV": {"r²SCAN": -0.02, "LAK": 0.02, "HSE06": -0.07}}], "other_atoms_within_4_Å": {"columns": "the atom (and its neighbours), its distance from the defect in Å, its initial-state shift in r²SCAN, and the change in that from the perfect film, in eV", "rows": ["In 4 (6 O, was 5 O) 2.67 0.30 0.31", "O 113 (Ga3) 2.76 -0.03 -0.27", "O 98 (In2Ga) 2.77 -0.53 0.01", "In 6 (5 O) 2.89 0.37 0.22", "O 95 (In2Ga2, was In2Ga) 3.20 0.02 0.17", "O 119 (In2Ga2, was InGa2) 3.24 0.55 0.11", "O 137 (InGa2) 3.26 -0.16 -0.08", "O 155 (In2Ga) 3.29 0.05 0.38", "O 129 (InGa2) 3.30 0.36 0.02", "O 103 (Ga4) 3.39 0.41 -0.34", "Ga 48 (5 O) 3.40 0.02 0.39", "O 157 (In2Ga) 3.47 0.04 -0.23", "O 116 (InGa3, was Ga3) 3.50 0.18 0.07", "Ga 42 (4 O) 3.59 0.07 -0.04", "O 139 (InGa2, was In2Ga) 3.66 0.23 0.36", "Ga 31 (5 O) 3.69 0.34 0.23", "O 166 (InGa2) 3.76 -0.15 0.05", "O 109 (InGa2) 3.80 -0.26 -0.21", "O 177 (InGa2, was Ga3) 3.89 -0.19 -0.09", "Ga 50 (5 O) 3.90 0.17 -0.19", "Ga 55 (4 O) 3.97 0.30 0.12"]}, "initial-state_shifts_in_r²SCAN_of_the_cell's_107_O": {"mean_change_from_the_perfect_film_of_the_15_within_4_Å_eV": 0.04, "greatest_eV": {"here": 1.17, "at_the_same_sites_in_the_perfect_film": 0.81}, "number_over_+0.8_eV": {"here": 3, "at_the_same_sites_in_the_perfect_film": 2}}, "mean_seconds_for_one_hole_on_16_vCPUs,_with_the_last_two_starting_from_r²SCAN's_orbitals": {"the start in PBEsol": 302, "r²SCAN": 451, "LAK": 653, "HSE06": 2993}, "run_times": ["r²SCAN ground state, with core levels and field gradients, in VASP, 2 runs (179 to 180 atoms): 662 to 829 s each on 16 vCPUs (AMD EPYC, Intel Xeon).", "single points with a core hole in r²SCAN, then LAK, then HSE06, in VASP, 3 runs (179 atoms): 4,213 to 4,730 s each on 16 vCPUs (AMD EPYC, Intel Xeon).", "LAK ground state, with core levels and field gradients, in VASP (179 atoms): 910 s on 16 vCPUs (AMD EPYC).", "HSE06 ground state, with core levels and field gradients, in VASP (179 atoms): 3,701 s on 16 vCPUs (AMD EPYC)."]}